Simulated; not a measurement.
{"material": "amorphous SiO₂/largely crystalline HfO₂ with an oxide layer of 50% Al and 50% Ga", "family": "dipole layers between amorphous silica and largely crystalline hafnia", "design": {"dopant": "Ga", "codopant": "Al", "share": 50}, "added_cations_1e14_per_cm2": {"Al": 3.63, "Ga": 3.63}, "method": "Learned potentials made this structure. NEP89 quenched the two films, and PET-MAD relaxed them, and then, with every mass set to 25 u, melted the middle of the stack at 5000 K, held it at 3200 K for 4.5 ps, cooled it to 1400 K in 9 ps and then to 100 K, and relaxed it. r²SCAN at 500 eV (PAW, Γ point, dipole correction) then relaxed it for up to 12 steps, towards 0.12 eV/Å. Atoms tagged 0 stayed where the potentials put them, and those tagged 2 moved as one body. The undoped stacks' and crystalline oxides' values were calculated beforehand in the DFT code, with the same PAW files. A threshold shift is the vacuum step of a blank, which is the same stack with a layer of HfO₂, less this stack's.", "check_against_measurements": "This method missed its check: for six elements, differences between mean shifts were 0.32 V off, where 0.25 was allowed and predicting no change gives 0.44. That supports a large change's direction, and not its size. The other quantities are unchecked. Measured with Al alone, in other stacks: +40 mV for each 10¹⁴/cm² (Suarez-Segovia et al., IEEE Electron Device Letters), and +0.12 V for 0.56 nm of its oxide (Zheng et al., IEEE Transactions on Electron Devices, 2022). No measured shift was compared for Ga.", "limits": "There is no silicon channel, gate metal or fixed charge, and the layer was put at the interface by hand. The potentials have no explicit long-range electrostatics. PET-MAD's energies favour large dipoles more than r²SCAN's do, so it probably exaggerates differences between layers. The slab's free faces can set its gap. The melt's height is fixed by an assumed volume for each oxide, which the added thickness mostly repeats.", "note": "This is one small glass. Its step scatters from glass to glass by 0.6 to 1.2 V, depending on the layer, so only the mean of many is a prediction. A state's shares are as the DFT code divides it among the atoms, and another division would give other shares.", "zero_of_the_shifts": "The blank only adds HfO₂ to HfO₂, which should shift nothing, yet its vacuum step lies 0.26 ± 0.05 V from that of the stack with no layer, for an unknown cause. So the zero of these shifts is unsure by about that much, and those from the blank were mostly more negative than the measured ones.", "threshold_shift_of_all_cells_V": {"mean": 0.173, "standard_error": 0.076, "cells": 128, "mean_from_the_stack_with_no_layer": 0.437}, "r2SCAN": {"vacuum_step_hafnia_less_silica_eV": -2.155, "slab_gap_eV": 4.2, "highest_filled_state_shares": {"Si": 0.03, "O": 0.95, "Hf": 0.01, "Al": 0.01, "Ga": 0.0}, "lowest_empty_state_shares": {"Si": 0.0, "O": 0.46, "Hf": 0.44, "Al": 0.01, "Ga": 0.1}, "threshold_shift_V": -0.247, "largest_force_left_eV_per_angstrom": 0.463, "dopants": {"Al": {"effective_coordination_number": 4.02, "oxygen_bond_angstrom": 1.785, "share_of_its_oxygens_on_Si": 0.31, "share_of_its_oxygens_on_Hf": 0.75}, "Ga": {"effective_coordination_number": 4.24, "oxygen_bond_angstrom": 1.92, "share_of_its_oxygens_on_Si": 0.18, "share_of_its_oxygens_on_Hf": 0.94}}, "Si_O_Si_bridges": 42, "oxygens_on_one_Si": 12, "O_O_bonds": 0}, "structure_from_the_learned_potentials": {"cell_angstrom": [10.5, 10.5, 28.0], "elements": "Si O O O O O Si Si Si O O Si O O O O Si O Si O O Si Si O O O Si O O Si O O Si Si O Si O Si O O Si Si Si O O O O O Si O O O O O O O O O Si O O O Si O Si O Si O O O Si O Hf Hf Hf O O O O O O O O O O O O Hf Hf Hf O O Hf Hf Hf O Hf Hf O Hf Hf O O O O O Hf O O O Hf Hf O Hf O O O Hf O Hf O O O O O O O O Hf O O O O O O Hf Hf Hf O Hf O O O O Al Ga O O O O O O O Ga O O Ga Ga Al O Al O O Al", "tags": "11100010111010010101100000010100011110001100100101010010101101101001010122221122211221111112112221212121112211112111221221111222221221212221112211111111111111111111", "positions_angstrom": [[9.576, 6.361, 10.881], [8.957, 5.354, 9.73], [3.56, 1.425, 10.287], [1.648, 9.165, 5.426], [3.771, 7.743, 5.048], [7.476, 1.032, 5.689], [10.129, 3.329, 12.854], [8.667, 5.42, 8.102], [9.899, 6.679, 14.018], [10.023, 1.726, 12.544], [5.877, 1.953, 14.954], [5.131, 8.196, 5.835], [9.942, 9.696, 11.854], [7.151, 5.95, 7.982], [3.136, 3.356, 6.991], [5.192, 7.715, 11.98], [9.757, 3.975, 6.08], [9.451, 6.167, 12.543], [4.71, 3.02, 6.963], [5.089, 3.42, 11.003], [1.849, 4.267, 9.266], [0.182, 9.459, 6.042], [2.316, 7.725, 5.744], [6.136, 0.165, 7.711], [9.752, 8.157, 5.704], [8.655, 4.036, 7.268], [6.038, 0.501, 6.151], [1.733, 0.653, 12.092], [9.465, 2.635, 5.274], [1.438, 4.856, 10.743], [4.958, 1.707, 6.025], [1.26, 6.576, 5.325], [10.224, 6.617, 5.889], [3.294, 0.606, 11.677], [1.049, 6.972, 14.089], [4.964, 2.22, 10.002], [7.502, 9.482, 12.401], [5.891, 5.716, 6.993], [1.317, 1.88, 8.293], [0.708, 3.971, 6.797], [6.53, 10.378, 9.285], [5.439, 6.797, 13.286], [0.189, 0.71, 8.451], [9.818, 6.382, 7.461], [3.529, 9.544, 11.39], [0.458, 9.828, 7.618], [9.933, 0.17, 5.326], [6.189, 1.179, 10.166], [9.016, 1.282, 6.042], [0.28, 3.932, 11.47], [6.062, 6.858, 5.819], [0.032, 0.711, 10.026], [9.345, 1.273, 7.663], [4.539, 5.926, 7.885], [3.649, 7.538, 9.747], [2.402, 7.455, 7.354], [8.778, 7.736, 10.655], [9.585, 5.311, 5.151], [0.212, 0.594, 11.62], [2.705, 5.022, 11.786], [4.741, 8.423, 7.406], [4.092, 6.939, 14.306], [8.525, 9.252, 11.156], [5.104, 2.772, 8.507], [4.525, 8.481, 10.75], [5.697, 9.625, 5.328], [1.774, 3.389, 7.862], [0.689, 6.305, 10.607], [5.662, 4.224, 6.393], [4.309, 9.451, 17.43], [3.788, 7.325, 8.161], [5.659, 9.133, 9.825], [4.315, 4.417, 22.512], [7.815, 9.669, 22.53], [6.065, 1.752, 21.416], [7.815, 0.637, 21.138], [2.454, 5.505, 16.113], [0.575, 7.592, 17.025], [6.066, 8.375, 22.9], [4.316, 3.164, 20.928], [7.819, 8.419, 20.945], [8.573, 4.611, 18.042], [2.574, 2.0, 19.369], [6.063, 5.564, 22.945], [6.062, 0.318, 22.952], [2.928, 4.34, 18.56], [6.048, 1.945, 19.377], [9.459, 0.789, 17.003], [2.634, 0.244, 16.836], [0.666, 8.598, 18.82], [5.64, 9.418, 15.262], [4.315, 0.636, 21.13], [2.516, 5.443, 14.253], [7.774, 8.421, 18.827], [4.314, 9.671, 22.527], [0.814, 0.638, 21.131], [0.815, 4.418, 22.518], [7.65, 3.112, 18.8], [4.317, 8.416, 20.944], [7.614, 3.093, 15.104], [7.813, 4.417, 22.516], [7.552, 1.996, 17.082], [2.565, 0.321, 22.948], [9.585, 2.132, 19.052], [8.042, 10.376, 15.799], [6.02, 7.416, 19.339], [2.566, 7.007, 21.425], [9.561, 3.125, 22.891], [9.548, 7.213, 19.26], [2.65, 1.605, 15.14], [4.362, 2.941, 18.775], [1.014, 3.179, 18.809], [9.568, 8.377, 22.901], [6.029, 0.389, 16.705], [3.743, 3.806, 13.848], [2.69, 9.013, 15.588], [7.816, 5.892, 21.132], [9.564, 1.755, 21.42], [1.075, 2.013, 17.168], [9.566, 7.008, 21.426], [2.567, 5.566, 22.945], [1.864, 10.049, 18.488], [9.515, 9.701, 18.407], [5.882, 4.336, 18.348], [0.633, 5.074, 18.106], [2.566, 3.125, 22.883], [0.81, 3.165, 20.934], [9.566, 0.32, 22.952], [2.565, 1.754, 21.414], [7.814, 3.165, 20.93], [6.835, 4.688, 15.775], [9.565, 5.565, 22.946], [0.816, 5.89, 21.132], [4.747, 6.942, 17.018], [0.815, 8.416, 20.944], [7.516, 9.054, 14.312], [0.815, 9.672, 22.526], [6.066, 7.008, 21.424], [6.064, 3.123, 22.885], [9.523, 6.094, 17.253], [6.831, 9.999, 18.238], [4.33, 1.534, 17.249], [4.316, 5.89, 21.127], [2.565, 8.378, 22.898], [4.178, 2.123, 14.3], [6.236, 5.768, 17.14], [9.584, 5.728, 15.284], [7.688, 7.091, 17.267], [0.502, 10.314, 15.993], [0.86, 3.745, 13.974], [9.591, 2.28, 15.563], [8.05, 10.0, 9.773], [8.656, 3.642, 13.438], [0.955, 2.395, 15.295], [4.196, 1.192, 12.846], [6.718, 7.27, 14.139], [0.858, 8.555, 15.406], [4.386, 8.028, 18.685], [4.323, 4.304, 12.194], [9.446, 8.21, 14.477], [4.322, 8.232, 15.779], [2.617, 7.21, 18.99], [5.569, 5.322, 12.77], [2.271, 5.791, 17.839]]}, "structure_after_r2SCAN": {"cell_angstrom": [10.5, 10.5, 28.0], "elements": "Si O O O O O Si Si Si O O Si O O O O Si O Si O O Si Si O O O Si O O Si O O Si Si O Si O Si O O Si Si Si O O O O O Si O O O O O O O O O Si O O O Si O Si O Si O O O Si O Hf Hf Hf O O O O O O O O O O O O Hf Hf Hf O O Hf Hf Hf O Hf Hf O Hf Hf O O O O O Hf O O O Hf Hf O Hf O O O Hf O Hf O O O O O O O O Hf O O O O O O Hf Hf Hf O Hf O O O O Al Ga O O O O O O O Ga O O Ga Ga Al O Al O O Al", "tags": "11100010111010010101100000010100011110001100100101010010101101101001010122221122211221111112112221212121112211112111221221111222221221212221112211111111111111111111", "positions_angstrom": [[9.535, 6.237, 10.795], [8.957, 5.213, 9.685], [3.643, 0.974, 10.072], [1.648, 9.165, 5.426], [3.771, 7.743, 5.048], [7.476, 1.032, 5.689], [10.102, 3.126, 12.671], [8.667, 5.42, 8.102], [9.654, 6.384, 13.835], [10.47, 1.505, 12.64], [5.696, 1.648, 14.704], [5.131, 8.196, 5.835], [9.832, 9.581, 11.834], [7.151, 5.95, 7.982], [3.136, 3.356, 6.991], [5.336, 7.098, 11.639], [9.757, 3.975, 6.08], [9.196, 5.904, 12.369], [4.71, 3.02, 6.963], [4.771, 3.21, 10.89], [1.886, 4.262, 9.242], [0.182, 9.459, 6.042], [2.316, 7.725, 5.744], [6.136, 0.165, 7.711], [9.752, 8.157, 5.704], [8.655, 4.036, 7.268], [6.038, 0.501, 6.151], [1.829, -0.081, 11.764], [9.465, 2.635, 5.274], [1.402, 4.731, 10.714], [4.958, 1.707, 6.025], [1.26, 6.576, 5.325], [10.224, 6.617, 5.889], [3.392, 0.291, 11.541], [0.795, 6.686, 13.858], [4.912, 2.016, 9.902], [7.366, 9.221, 12.209], [5.891, 5.716, 6.993], [1.317, 1.88, 8.293], [0.708, 3.971, 6.797], [6.577, 10.291, 9.242], [5.367, 6.375, 13.09], [0.189, 0.71, 8.451], [9.818, 6.382, 7.461], [4.103, 9.348, 11.695], [0.458, 9.828, 7.618], [9.933, 0.17, 5.326], [6.214, 1.081, 10.145], [9.016, 1.282, 6.042], [0.239, 3.723, 11.3], [6.062, 6.858, 5.819], [0.007, 0.681, 10.027], [9.345, 1.273, 7.663], [4.539, 5.926, 7.885], [3.595, 7.631, 9.724], [2.402, 7.455, 7.354], [8.834, 7.641, 10.49], [9.585, 5.311, 5.151], [0.302, 0.325, 11.554], [2.616, 4.809, 11.822], [4.741, 8.423, 7.406], [3.94, 6.69, 13.959], [8.484, 9.118, 11.034], [5.104, 2.772, 8.507], [4.736, 8.261, 10.715], [5.697, 9.625, 5.328], [1.774, 3.389, 7.862], [0.663, 6.185, 10.66], [5.662, 4.224, 6.393], [4.04, 9.176, 17.145], [3.788, 7.325, 8.161], [5.821, 8.95, 9.748], [4.023, 4.038, 22.143], [7.523, 9.29, 22.161], [5.773, 1.373, 21.046], [7.523, 0.258, 20.768], [2.276, 5.369, 15.909], [0.276, 7.261, 16.722], [5.774, 7.996, 22.53], [4.024, 2.785, 20.558], [7.526, 8.039, 20.576], [8.279, 4.393, 17.972], [2.306, 1.631, 18.987], [5.771, 5.185, 22.575], [5.77, -0.061, 22.582], [2.616, 4.013, 18.308], [5.736, 1.605, 18.997], [9.223, 0.499, 16.754], [2.358, -0.089, 16.537], [0.37, 8.272, 18.485], [5.392, 9.147, 14.965], [4.023, 0.257, 20.761], [2.3, 5.218, 14.058], [7.495, 8.098, 18.479], [4.022, 9.292, 22.158], [0.522, 0.259, 20.762], [0.523, 4.039, 22.148], [7.341, 2.805, 18.442], [4.025, 8.037, 20.574], [7.431, 2.776, 14.746], [7.521, 4.037, 22.146], [7.34, 1.686, 16.761], [2.273, -0.058, 22.579], [9.304, 1.769, 18.681], [7.795, 10.057, 15.562], [5.747, 7.031, 18.974], [2.274, 6.628, 21.055], [9.269, 2.746, 22.521], [9.264, 6.879, 18.917], [2.347, 1.215, 14.822], [4.07, 2.619, 18.406], [0.739, 2.832, 18.463], [9.276, 7.998, 22.531], [5.793, 0.094, 16.42], [3.53, 3.568, 13.918], [2.439, 8.679, 15.299], [7.523, 5.513, 20.763], [9.272, 1.376, 21.05], [0.789, 1.687, 16.825], [9.274, 6.629, 21.056], [2.275, 5.186, 22.576], [1.556, 9.722, 18.171], [9.219, 9.368, 18.094], [5.573, 4.008, 17.966], [0.35, 4.71, 17.756], [2.274, 2.746, 22.514], [0.518, 2.786, 20.564], [9.274, -0.059, 22.583], [2.273, 1.375, 21.044], [7.522, 2.786, 20.561], [6.736, 4.342, 15.546], [9.273, 5.186, 22.576], [0.524, 5.51, 20.762], [4.562, 6.682, 16.652], [0.523, 8.036, 20.574], [7.299, 8.746, 14.106], [0.523, 9.292, 22.157], [5.774, 6.628, 21.054], [5.772, 2.744, 22.515], [9.237, 5.757, 16.984], [6.54, 9.684, 17.968], [4.044, 1.278, 16.803], [4.024, 5.511, 20.757], [2.273, 7.998, 22.528], [3.939, 1.874, 14.271], [6.0, 5.474, 16.806], [9.314, 5.375, 15.028], [7.436, 6.809, 16.906], [0.251, 10.004, 15.697], [0.688, 3.623, 13.872], [9.329, 1.951, 15.243], [8.118, 9.954, 9.68], [8.548, 3.242, 13.063], [0.674, 2.0, 14.914], [3.954, 1.289, 12.644], [6.575, 6.932, 13.996], [0.605, 8.257, 15.121], [4.127, 7.699, 18.324], [4.163, 3.914, 12.252], [9.209, 7.908, 14.286], [4.09, 7.938, 15.418], [2.344, 6.879, 18.68], [5.501, 4.826, 12.841], [1.967, 5.465, 17.593]]}, "run_times": ["melt and quench of 2 cells with the learned potential PET-MAD, 64 runs (164 atoms): 2,013 to 5,082 s each on 4 vCPUs (AMD EPYC, Intel Xeon).", "r²SCAN relaxation, 128 runs (164 atoms): 107 to 628 s each on 16 vCPUs (AMD EPYC, Intel Xeon).", "HSE06 single point, 4 runs (164 atoms): 346 to 918 s each on 16 vCPUs (AMD EPYC, Intel Xeon)."]}